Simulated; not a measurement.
{"formula": "In2GeS4", "space_group": "Pnma", "property": "point defect", "of": {"defect": "S on In's site", "site": ["In", "4c", 0.0711, 0.25, 0.0955]}, "method": {"name": "r²SCAN supercell at one k-point, searched from several starting structures in PBEsol, corrected for its size, and set against HSE06's band edges", "program": "VASP 6.6.1, with our DFT code for the band edges and the permittivity, and pydefect 0.10.1 for the correction"}, "notes": ["Only the nearest neighbours are listed, so longer bonds may be left out."], "caution": "Some of these results are doubtful; see the notes after them.", "structure": {"cell": {"a": 12.707, "b": 3.891, "c": 12.839}, "sites": [["In", "4c", 0.0711, 0.25, 0.0955], ["In", "4c", 0.1247, 0.25, 0.6371], ["Ge", "4c", 0.3189, 0.25, 0.8662], ["S", "4c", 0.0889, 0.25, 0.4478], ["S", "4c", 0.265, 0.25, 0.1877], ["S", "4c", 0.3803, 0.25, 0.4741], ["S", "4c", 0.4673, 0.25, 0.7421]], "relaxed_in": "r²SCAN", "starting_structure": "a guess, made by putting other elements into another crystal's structure, and relaxing or resizing it with learned potentials"}, "values": {"host_band_gap_eV": 1.29, "stable_charges": [1, -1], "further_charges_may_be_stable": true, "transition_levels": [{"charges": "+1/-1", "above_valence_band_eV": 0.53, "below_conduction_band_eV": 0.77}], "formation_energy_with_fermi_level_at_valence_band_top_eV": {"+1": 2.45, "0": 3.05, "-1": 3.5}, "formation_energy_with_fermi_level_in_mid_gap_eV": 2.86, "growth_for_these_energies": {"favours_the_defect": "most", "chemical_potentials_from_elements_at_0_K_eV": {"S": -0.6, "In": -1.01}, "in_equilibrium_with": ["the phases into which the crystal would decompose, in its place", "elemental Ge", "solid GeS₂ from the Materials Project", "solid In₂S₃ from the Materials Project"]}, "capture_of_a_carrier": {"charge_before": 1, "captures": "electron", "zero_phonon_line_eV": 0.7, "relaxation_energy_eV": 0.86, "mean_phonon_energy_meV": 16, "huang_rhys_factor": 55.1, "classical_barrier_to_nonradiative_capture_eV": 0.01, "emission_peak_if_radiative_eV": null, "emission_width_at_300_K_eV": null}}, "ground_state": {"method": "r²SCAN", "program": "our DFT code", "energy_above_hull_meV_per_atom": 43, "magnetic_order": "none"}, "notes_on_the_results": {"notes": ["Charges from +3 to −1 were calculated, in a supercell of 84 atoms whose images lie 11.7 Å apart. There, at one mean-value k-point, away from Γ, VASP relaxed 19 defect structures with PBEsol, and then, with r²SCAN, the best at each charge that the defect held. A relaxation stops, often at its first step in the second functional, once it is predicted to gain under 4 meV more in the first or 8 meV in the second, and that gain is counted. One that runs out of steps may have up to 50 meV left. The size correction (after Kumagai and Oba) uses a static permittivity of 13 to 21 by axis. Of two sites it is on the one that is lowest at a charge of +3, by 0.33 eV in PBEsol. Its other charges were started only there, and on another site its levels may differ.", "Aligned by the mean electrostatic potential, HSE06's valence-band top lies 0.27 eV below r²SCAN's, and its conduction-band bottom 0.13 eV above r²SCAN's, whose gap is 0.90 eV with the supercell's settings. Unless it is said below, a deep level stays put while those edges move, so its depth changes by that edge's shift.", "The level (+1/−1) takes more than one electron at once, but there the charge 0 lies 0.07 eV higher, so near that a negative U isn't shown.", "At a charge of +1, it has 3 S at 2.11 Å, where In had 6 S at 2.57 to 2.75 Å (of which 3 S are now 3.06 to 3.13 Å away), and lies 0.6 Å off the site. At a charge of −1, it has 2 S at 2.08 Å, where In had 6 S at 2.57 to 2.75 Å (of which 4 S are now 3.16 to 3.33 Å away), and lies 0.6 Å off the site.", "These energies put the crystal 43 meV per atom above its competing phases of other formulas, so it is taken as level with them, which narrows the chemical potentials' range or fixes them.", "At a charge of +1 the defect can capture an electron from the conduction-band bottom, which frees 0.70 eV. The atoms then move, by 5.1 amu^½ Å in mass-weighted distance, and give 0.86 eV to phonons, which is more than that, so it gives off no light. Of that relaxation, 0.09 eV is the correction for the cell's size, mostly for the ions' polarisation beyond it. The motion and its forces are only those within the cell. By the forces that set off that motion, the phonons' mean energy is 16 meV, and so the Huang–Rhys factor is 55. The two states' parabolas cross 0.01 eV up, which is the classical barrier to capture without light. Any error in HSE06's gap passes into these energies. This capture is at the level (+1/0), 0.60 eV above the valence-band top and 0.70 eV below the conduction-band bottom. That isn't among the levels above, since the state at a charge of 0 misses being stable by 0.07 eV where it comes nearest. In that state, with one unpaired electron and 72% of the atoms' spin on two S, it has 2 S at 2.06 Å, where In had 6 S at 2.57 to 2.75 Å (of which 4 S are now 2.82 to 3.20 Å away), and lies 0.6 Å off the site. Stiff modes rule the phonons' mean energy, so the Huang–Rhys factor is a lower bound. In our tests in GaN, this method's emission peaks were 0.15 to 0.9 eV too low.", "The remaining notes are on the crystal's structure and ground state.", "At its size, the gap in r²SCAN is typically 20 to 40% too narrow, by our tests, and can be under half the real one."], "on_the_method": {"known_error": "This sort of defect wasn't checked systematically, but donors' levels deeper than 0.1 eV were 0.4 eV from measured ones on average, and anion vacancies' 0.6 eV; formation energies were 0.5 eV off for Schottky and Frenkel pairs, nearly all in halides, and a like calculation of neutral oxygen vacancies was 0.8 eV off."}}, "run_times": {"this_property": ["Our DFT code, r²SCAN single point (28 atoms, 20 k-points): 21 s on 4 vCPUs (AMD EPYC).", "Our DFT code, HSE06 single point (28 atoms, 24 k-points): 3.4 min on 32 vCPUs (AMD EPYC).", "Our DFT code, r²SCAN single point with band energies (28 atoms, 32 k-points, bands at 4 k-points): 24 s on 4 vCPUs (AMD EPYC).", "Our DFT code, r²SCAN DFPT Γ-point phonons, permittivity and Born charges with their ground state (28 atoms, 40 k-points, 176-point k-mesh for the density and further k-points of its own for the field's response): 5.3 min on 16 vCPUs (AMD EPYC).", "pydefect, finite-size charge corrections, 26 runs: 2 to 4 s each on 4 vCPUs (Intel Xeon), summing to 73 s.", "Its runs, timed or not, include those on the perfect crystal, and any on an element, but not those behind its hull of competing phases."]}}